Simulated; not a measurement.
{"film": "amorphous InGaZnO₄ of low density (5.24 g/cm³)", "defect": "a doubly ionised oxygen vacancy", "series": "Oxygen vacancies in whole cells of amorphous In–Ga–Zn oxides, from film to film", "method": "Plane-wave PAW DFT in our DFT code, at the one k-point (¼, ¼, ¼) and at the film's own fixed lattice. r²SCAN found the structures, with the middle of a smooth cutoff at 330 eV in the searches and then at 540 eV. HSE06, DD-PBE0 and HISS are single points at those structures, at 510 eV. DD-PBE0 has 1/ε∞ = 0.307 of exact exchange, by the film's calculated ε∞, and HISS is a double range-separated hybrid. An even number of electrons was relaxed without spin, and then tested for a lower magnetic state in r²SCAN, but not in the hybrids. \"HSE06, relaxed\" has each structure converged again in HSE06. The search alone was at the k-point (½, ½, ½). A site is named by the metals about its O in the perfect film. A vacancy's site is the O's place that is left over when all O are matched to those by the least movement. The vacancy was relaxed at every O, and again with each near O halfway into it. Further starts came from a learned potential, which relaxed nine hard shakes at every O, and annealed the 16 lowest sites for 16 ps at up to 900 K. The neutral vacancy was relaxed at every O and about the lowest ionised forms, with metals drawn together, but had no anneal of its own, which may raise the level. A neutral form counts only if it keeps its electrons, though one that gives them to the conduction band may lie lower. A minimum or a hop wasn't kept if its atoms that move over 0.5 Å (16 or more, for a neutral form) form a chain across the cell, and so join their own images. A glass can relax for good when it's disturbed. So at low or limiting minima the defect was undone and the film relaxed, and any gain of over 0.05 eV was added back there, and at each minimum that is nearer to that film than to the first. That test can miss a gain, so a low site may still owe some of its depth to one. It can also find a gain that a form hadn't taken, which puts that form too high. A vacancy's O was put back in its own place and in other holes, 24 of them for the lowest sites. A minimum's chain across the cell was counted from the first film. But once the search had ended, up to two refused minima of charge +2 were tested further, if they lay over 0.05 eV under the lowest and had no chain as counted from a film that had relaxed for good. Each was kept if it stayed that low after more tests for a gain, and also after allowing for its change against plain vacancies in a cell four times as large. A gain that those tests found was also added back at any kept minimum that is nearer to its film than to every earlier one. The table's energies are r²SCAN single points at 540 eV on the search's structures. An O's lowest minimum may also be one that the search for hops came upon, and the low sites were searched hardest. The cell's lowest were relaxed again at 540 eV. A linear fit of ours, of the hybrids' energies to interatomic distances, then picked any further minima of charge +2 that a hybrid might put under the lowest, and up to three of those were converged too. One was passed over if it lay in another relaxed film, or if its own or a neighbour's undoing showed a gain in r²SCAN, or by that fit one of over half its depth in a hybrid. No value is the fit's. A formation energy has the Fermi level at the same method's conduction edge, with the atoms at rest, counts O from ½O₂ and H from ½H₂, and has Kumagai and Oba's correction for a charge's images, as the mean over the cell's converged structures at that charge. The level is the Fermi level at which the lowest forms that were found at the two charges tie, wherever they lie in the cell. It's counted from that edge, so one in the gap is negative. Lengths, charges and harmonic wavenumbers are r²SCAN's. In, Ga and Zn count as bonded to O within 2.65, 2.35 and 2.5 Å, and to H within 2.45, 2.2 and 2.25. A bond to O is broken or made if it passes that by 0.15 Å on both sides.", "film's_making": "The film is modelled by 8 cubic, periodic and stoichiometric cells of 168 atoms, with no surface and no hydrogen of their own. A learned potential cooled each from a melt, at 10 K/ps from 1,900 to 700 K, in a swollen box that it then released, which left it less dense, with wider voids. r²SCAN relaxed the cells to zero pressure, though a cube keeps a shear stress of about 1 GPa, and aged them: it put a vacancy (neutral, and +2) or a proton at each O, or a hydride beside each metal atom, relaxed, undid that and relaxed again, and kept any form that was over 0.04 eV lower with no O–O or metal–metal bond. A wider search can still find lower ones. A sputtered or ALD film isn't made so, and its structure may differ.", "known_errors": "In six cells of different compositions, r²SCAN's search for the ionised vacancy went on with more starts at every O, about 65% more hops and a longer anneal at 1,000 K, which lowered the lowest site in two, by 0.05 and 0.15 eV (2 and 10% of the long-range barrier). None of those cells was of lowered density. A minimum that is nearer to several relaxed films than to the first takes the greatest of their gains, which may be too much. At the search's own sites every method takes r²SCAN's gain, which the lowest has in about a third of the cells. Some of a site's depth in a hybrid may be a gain of the film's that r²SCAN lacks. The remaining tests were of defects at single sites in such films. Forms in five compositions were relaxed again in cells eight times as large, in r²SCAN at the lower cutoff and with no new search. Some bare vacancies then gave their electrons to the band, and fell by 0.4 to 1.5 eV (30% of r²SCAN's gap or more), so the small cell can hold forms that a film wouldn't. They were all three neutral ones whose filled level lay within 0.3 eV of the conduction edge, three of 13 from there to 0.7, and seven of nine at +1 within 0.6, but none of 13 deeper forms. With electrons kept at the defect, 39 levels moved by 0.05 eV (root mean square; 4% of that gap), and 81 formation energies by 0.06, but 20 others, in which more than five atoms move over 0.5 Å, by 0.18 (15%). At the same structures, 16 r²SCAN levels differed in VASP by 0.04 eV, and 40 formation energies by 0.07 (root mean squares; 3 and 5% of the gap). From each method's conduction edge, 29 levels lay on average 0.57 eV higher in r²SCAN than in the RPA with G₀W₀'s edge, and 0.40 higher in HSE06 (19 and 14% of G₀W₀'s gap). DD-PBE0's and HISS's differed from the RPA's by 2 and 5% of it (root mean squares), though their gaps are 17% wider.", "lab_check": "We found no measured thermodynamic level or formation energy of this defect in an amorphous film, so those and their trends with composition are unchecked. In crystalline ZnO, each method makes the vacancy deep, with no stable +1 charge, as is observed. Its filled level's depth there was 32% (1.0 eV) less than its absorption peak's energy in HSE06, which misses our bar of 0.8 eV, and 9 to 11% less in DD-PBE0 and HISS. With no bar set, 53 neutral vacancies' filled levels in amorphous InGaZnO₄ were compared with the mean optical depths of states in two sorts of transistor, which were put down to vacancies only by comparison with DFT. On average HSE06's were 17 and 31% too shallow, DD-PBE0's 36 and 13% too deep, and HISS's within 15%. HSE06's gap of amorphous InGaZnO₄ is 21% under measured ones, and DD-PBE0's and HISS's are 8 to 9% over.", "cell": {"name": "cell 8", "atoms": "In24 Ga24 Zn24 O96", "side_Å": 13.34, "film's_density_g/cm³": 5.24, "defects_per_cm³": "4e+20"}, "table_in_r²SCAN": {"columns": "the O that was taken out and its metals; after a plain relaxation, the O whose place is vacant, the furthest move of an atom in Å and the energy; and the energy of the lowest minimum that was found with the first O's place vacant. Energies are in eV, over the table's lowest.", "rows": ["72 GaZn2 72 0.7 2.24 2.24", "73 In3 73 1.3 2.34 1.93", "74 In4 81 1.7 1.08 0.80", "75 Ga2Zn 75 0.9 2.41 2.37", "76 Ga2Zn 76 1.3 2.26 1.89", "77 InGaZn 154 2.1 0.60 0.95", "78 GaZn2 78 1.2 1.95 1.89", "79 InGaZn 79 1.4 2.53 2.34", "80 GaZn2 80 0.6 2.74 1.82", "81 In3 81 1.5 0.23 0.23", "82 InGa2 82 1.1 2.06 1.15", "83 In4 83 1.4 2.63 2.54", "84 InGaZn 84 0.9 1.32 0.79", "85 In3Ga 85 0.9 2.61 2.61", "86 In2Zn 86 0.7 0.44 0.30", "87 Ga2Zn 87 1.3 2.37 2.37", "88 In2Ga 88 0.6 1.93 1.77", "89 In3 89 1.0 1.07 0.90", "90 In2Ga 90 2.0 2.16 1.76", "91 In2Ga2 91 1.1 2.54 2.40", "92 In2Ga 92 1.2 1.73 1.65", "93 In2Ga 93 0.9 1.39 1.37", "94 In2Ga 94 1.1 2.26 2.26", "95 In2Zn 95 1.0 1.66 1.43", "96 InGa2 96 1.0 2.89 2.89", "97 In2GaZn 97 1.0 2.24 1.67", "98 In3Ga 98 0.9 2.78 2.55", "99 In4 99 0.7 1.88 1.50", "100 In2Zn2 100 0.9 1.81 1.81", "101 InGaZn 101 1.3 1.81 1.65", "102 InGaZn 102 1.2 0.75 0.52", "103 In2Zn2 103 3.4 1.36 1.36", "104 In2Ga 104 2.5 1.78 1.78", "105 InGa2 105 0.5 2.08 1.64", "106 InGaZn 106 0.7 1.29 1.18", "108 In2Zn2 108 1.0 1.57 1.55", "109 GaZn2 109 1.2 0.73 0.73", "110 GaZn3 154 1.5 0.47 none", "111 InZn3 111 1.0 1.66 1.24", "112 InGa2 112 1.3 1.40 1.20", "113 In2Zn2 113 0.6 3.20 2.02", "114 In2Ga 114 1.3 2.00 2.00", "115 InGaZn 115 1.2 0.78 0.57", "116 In2GaZn 116 0.7 2.95 2.27", "117 InZn2 117 1.1 2.30 1.59", "118 InZn3 118 0.9 1.31 1.21", "119 In2Zn 119 1.5 3.02 2.28", "120 In2Zn 120 1.1 0.47 0.43", "121 InGaZn 121 0.6 3.01 3.01", "122 In2Zn 122 0.8 2.40 2.26", "123 In3Ga 123 0.8 1.84 1.84", "124 In2Zn 124 0.9 0.70 0.70", "125 InGaZn 125 0.9 2.05 1.26", "126 In2Zn2 126 0.9 1.16 0.86", "127 In3Ga 127 0.8 1.86 1.76", "128 InGa2Zn 128 0.9 1.98 1.83", "129 In3 129 0.4 2.86 2.40", "130 InGaZn 130 1.9 1.39 1.39", "131 In2Ga 131 1.2 1.23 1.21", "132 In2Ga 132 1.0 2.95 2.95", "133 Ga2Zn 133 1.6 2.09 2.09", "134 InGaZn2 134 1.1 1.89 1.25", "135 Zn3 135 1.3 0.53 0.00", "136 InGa2 136 1.3 2.53 2.53", "137 InGaZn 137 1.1 2.17 2.17", "138 GaZn2 138 1.0 2.28 2.01", "139 InGaZn 139 1.7 1.98 1.98", "140 InGaZn 140 1.0 1.81 1.68", "141 Ga2Zn 141 1.2 2.23 2.16", "142 InZn3 142 0.6 1.98 1.49", "143 Ga2Zn 152 1.9 1.68 1.95", "144 In2Ga 144 1.0 1.78 1.49", "146 Ga2Zn 146 0.7 2.88 2.88", "147 GaZn3 148 1.6 2.11 none", "148 In2Ga 148 0.9 1.94 1.94", "149 InGaZn2 149 1.3 2.04 1.63", "150 In2Zn2 150 0.8 1.78 1.53", "151 InGa2 151 0.9 2.52 2.34", "152 Ga2Zn 165 1.9 0.51 1.39", "153 In2Ga 153 0.8 1.88 1.38", "154 Ga2Zn2 154 0.9 0.14 0.09", "155 Ga3 155 0.9 3.32 2.23", "156 Ga2Zn 102 1.7 1.87 1.50", "157 InGaZn 157 1.2 2.77 2.68", "158 Ga2Zn 109 2.6 0.73 2.27", "159 InGaZn 159 1.1 2.49 2.49", "160 InGa2 160 1.2 1.36 1.29", "161 GaZn3 161 0.9 1.71 1.02", "162 InGaZn2 162 1.2 2.44 2.44", "163 Ga2Zn2 163 0.9 2.75 2.68", "165 InGa2 165 1.0 0.51 0.44", "166 InGaZn 166 1.0 2.17 2.11"], "after_a_plain_relaxation": {"mean_eV": 1.87, "standard_deviation_eV": 0.75, "mean_by_metals_eV": {"GaZn3": "1.43 at 3 sites", "In3": "1.63 at 4 sites", "In2Zn": "1.64 at 7 sites", "InZn3": "1.65 at 3 sites", "InGaZn": "1.81 at 16 sites", "In2Zn2": "1.81 at 6 sites", "In4": "1.86 at 3 sites", "Ga2Zn": "1.90 at 10 sites", "InGa2": "1.92 at 8 sites", "In2Ga": "1.92 at 12 sites", "GaZn2": "1.99 at 5 sites", "InGaZn2": "2.13 at 3 sites", "In3Ga": "2.27 at 4 sites"}}}, "O_whose_plain_relaxation_failed_or_spanned_the_cell": {"Ga2Zn": 2, "InGaZn": 1}, "cell's_gap_eV": {"r²SCAN": 1.46, "HSE06": 2.59, "DD-PBE0": 3.84, "HISS": 3.47, "HSE06, relaxed": 2.65}, "lowest_at_charge_+2": [{"site": "O 135 (Zn3)", "its_metals_in_the_perfect_film_(and_how_many_O_each_has)": "Zn at 1.87 Å (3 O), Zn at 1.92 Å (4 O), Zn at 1.92 Å (4 O)", "film's_change": {"furthest_move": "Zn by 2.66 Å", "move_over_0.5_Å": "4 Zn and 7 O", "bonds_broken": "1 In–O and 3 Zn–O", "bonds_made": "2 In–O, 2 Ga–O and 2 Zn–O"}, "atoms_within_3.5_Å_xyz": "Zn -1.50 -1.80 0.26; O -1.89 -1.12 -1.43; Zn 1.42 -0.91 -2.38; O 0.35 -2.37 -2.05; O -1.89 1.61 1.99; O -0.47 -2.84 1.57; O -2.93 -0.95 1.45; Zn -1.81 0.00 2.96", "formation_energy_eV": {"r²SCAN": 2.25, "HSE06": 2.66, "DD-PBE0": 3.73, "HISS": 3.59, "HSE06, relaxed": 2.72}}, {"site": "O 154 (Ga2Zn2)", "its_metals_in_the_perfect_film_(and_how_many_O_each_has)": "Ga at 1.82 Å (4 O), Ga at 1.96 Å (5 O), Zn at 2.16 Å (4 O), Zn at 2.20 Å (4 O)", "film's_change": {"furthest_move": "O by 0.89 Å", "move_over_0.5_Å": "3 O and 2 Zn", "bonds_broken": "1 In–O and 1 Zn–O", "bonds_made": "1 In–O and 2 Ga–O"}, "atoms_within_3.5_Å_xyz": "Ga 0.96 -0.51 -1.71; Ga -1.83 0.79 -0.59; O -0.52 0.70 -1.94; O -1.03 1.74 0.72; Zn 0.82 2.09 0.50; O 1.99 -1.14 -0.34; O -2.40 -0.88 -0.03; O 1.84 0.96 1.60; Zn 0.90 -0.17 2.72; Zn -1.71 -2.25 1.16; Zn 3.12 0.35 0.32; O 0.30 -1.90 -2.66; O 2.07 0.67 -2.62; O -0.05 -3.21 1.27; O -0.99 0.18 3.33", "formation_energy_eV": {"r²SCAN": 2.35, "HSE06": 2.51, "DD-PBE0": 3.58, "HISS": 3.33, "HSE06, relaxed": 2.6}}], "lowest_at_charge_0,_from_214_starts": [{"site": "O 104 (In2Ga)", "trapped_electrons": {"of_the_highest_filled_level": "In with 3 O has 12% (and gains 0.63 e), Ga with 3 O has 11% (and gains 0.55 e), Zn with 5 O has 6% (and gains 0.00 e)", "closest_of_those_metals": "In–Ga at 2.69 Å, against 3.44 in the perfect film"}, "film's_change": {"furthest_move": "In by 2.49 Å", "move_over_0.5_Å": "2 In, 3 O and 2 Zn", "bonds_broken": "4 In–O and 1 Zn–O", "bonds_made": "3 In–O and 1 Zn–O"}, "atoms_within_3.5_Å_xyz": "In -1.14 -0.41 1.04; Ga 1.51 -0.42 0.59; O 1.80 -1.67 -0.83; O -1.07 -2.52 0.86; O 2.81 0.86 0.39; O -3.02 0.19 0.22; O 1.16 2.20 -1.77; O 2.07 -1.28 2.20; Zn 1.56 -0.92 -2.82; In 0.19 -3.37 -0.51", "formation_energy_eV": {"r²SCAN": 2.66}, "notes": ["Here or in a minimum beside it the film itself has relaxed for good, for which 0.14 eV, from the search, was added to every method's energy."]}, {"site": "O 102 (InGaZn)", "trapped_electrons": {"of_the_highest_filled_level": "In with 3 O has 33% (and gains 0.87 e), Zn with 3 O has 11% (and gains 0.21 e)", "closest_of_those_metals": "In–Zn at 2.75 Å, against 3.37 in the perfect film"}, "film's_change": {"furthest_move": "Ga by 1.56 Å", "move_over_0.5_Å": "1 Ga, 3 O and 1 In", "bonds_broken": "1 In–O and 3 Zn–O", "bonds_made": "1 In–O, 1 Ga–O and 1 Zn–O"}, "atoms_within_3.5_Å_xyz": "In 0.68 -0.20 -1.46; Zn -0.93 1.63 -0.19; O -2.52 0.50 0.29; O -0.18 2.41 1.40; O 0.42 -1.92 2.01; Zn 1.07 -0.26 2.73; O -1.09 0.25 -2.73; Zn -2.63 -0.20 -1.52; O 1.06 -2.25 -1.90; O 2.42 0.70 1.89; O -1.69 -2.72 0.19; Zn -1.10 1.54 2.84; Ga -1.32 -2.50 1.96; Zn -0.06 -3.36 -0.87", "formation_energy_eV": {"r²SCAN": 2.67, "DD-PBE0": 2.68, "HISS": 2.92, "HSE06, relaxed": 2.59}}], "level_(+2/0)_from_the_conduction_edge_eV": {"r²SCAN": 0.2, "HSE06": 0.03, "DD-PBE0": -0.45, "HISS": -0.2, "HSE06, relaxed": -0.02}, "methods_agree_on_its_sign": false, "notes": ["The defect was undone at 47 minima of charge +2, and the film gained under 0.05 eV at each."], "run_times": ["rough r²SCAN relaxations of a search, in our DFT code, 113 runs (167 atoms): 54 to 2,641 s each on 4 vCPUs (AMD EPYC, Intel Xeon).", "relaxations with a learned potential, and not DFT, 2 runs (167 atoms): 81 to 87 s each on one shared H100.", "anneals by molecular dynamics, and relaxations with a learned potential, and not DFT, 2 runs (167 atoms): 262 to 327 s each on one shared H100.", "r²SCAN single points at the search's sites, with the search for lower states, in our DFT code, 7 runs (167 atoms): 1,954 to 5,028 s each on 8 vCPUs (AMD EPYC, Intel Xeon).", "r²SCAN relaxation and single point, in our DFT code, 10 runs (167 to 168 atoms): 168 to 679 s each on 8 vCPUs (AMD EPYC, Intel Xeon).", "single points in HSE06, DD-PBE0, HISS, with the search for lower states, in our DFT code, 17 runs (167 atoms): 41 to 69 s each on one H100.", "HSE06 relaxation and single point, in our DFT code, 9 runs (167 atoms): 23 to 48 s each on one H100.", "single points in HSE06, DD-PBE0, HISS, with the search for lower states, in our DFT code (168 atoms): 45 s on one H200.", "HSE06 relaxation and single point, in our DFT code (168 atoms): 22 s on one H200.", "rough r²SCAN relaxations of a search, in our DFT code (168 atoms): 48 s on 8 vCPUs (AMD EPYC).", "single points in r²SCAN, HSE06, DD-PBE0, HISS, with the search for lower states, in our DFT code (168 atoms): 135 s on one H200.", "single points in HSE06, with the search for lower states, in our DFT code (168 atoms): 37 s on one H200.", "the whole cell's rough r²SCAN force constants, by finite differences, in our DFT code, 4 runs (167 atoms): 141 to 264 s each on one H100.", "the whole cell's rough r²SCAN force constants, by finite differences, in our DFT code, 11 runs (167 atoms): 7,910 to 19,228 s each on 4 vCPUs (AMD EPYC, Intel Xeon).", "r²SCAN saddle search and single point, in our DFT code, 8 runs (167 atoms): 209 to 520 s each on 8 vCPUs (AMD EPYC, Intel Xeon).", "HSE06 saddle search and single point, in our DFT code, 8 runs (167 atoms): 30 to 41 s each on one H100.", "the molecule O₂ in each method, in our DFT code (2 atoms): 46 s on one H200."]}